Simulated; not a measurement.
{"formula": "Ta4MnSi3", "space_group": "I4/mcm", "property": "relaxed structure and formation energy", "method": {"name": "r²SCAN", "program": "dft", "known_error": "On magnetic metals in our tests, it missed measured formation enthalpies by 0.08 eV per atom and volumes by 2% on average. Its competing phases and elements may have used any of our builds. Put on one zero, their energies agreed within 0.13 meV per atom in nine of ten, but about one magnetic run in fifty ended in another state."}, "notes": ["A learned potential took the relaxation's first steps, and DFT finished it. No distortion of lower symmetry was looked for, except any that an order of spins or orbitals brings, so the crystal may be unstable against one.", "The values with spin–orbit coupling rest on a further run, with no atom moved and the spins started along c. All the others leave it out.", "The hull is built from a list of measured and predicted phases of these elements, in the same method. Most of those were relaxed by a learned potential and then loosely by DFT, which in a few left the potential's cell as it was.", "In our tests the cohesive energies of 22 transition metals missed by 0.4 eV per atom on average, and a compound carries its elements' errors in proportion.", "The states at the Fermi level are averaged over about 0.1 eV.", "A label such as Si1 counts that element's sites, in the structure's order.", "The formation energy is relative to bcc Ta, antiferromagnetic δ-Mn (lower in r²SCAN than its usual form) and diamond Si.", "Our list of phases has no other structure of this formula, so none was compared.", "r²SCAN can give a metal moments that are too large, or that the real one lacks, and can choose the wrong order."], "caution": "Some of these results are doubtful; see the notes after them.", "values": {"formation_energy_eV_per_atom": -0.576, "energy_above_hull_meV_per_atom": 48, "cohesive_energy_eV_per_atom": 6.71, "band_gap_eV": 0.0, "states_at_fermi_level_per_eV_per_atom": 0.31, "unenhanced_sommerfeld_coefficient_mJ_per_K2_per_mol_of_atoms": 0.73, "density_g_per_cm3": 11.88, "volume_Å3_per_atom": 15.08, "magnetic_order": "antiferromagnetic", "kind_of_order_is_decided_in_this_method": true, "net_moment_μB_per_formula_unit": 0.0, "formation_energy_with_spin_orbit_eV_per_atom": -0.584, "band_gap_with_spin_orbit_eV": 0.0, "states_at_fermi_level_with_spin_orbit_per_eV_per_atom": 0.3, "dimensions_of_bonding": 3, "is_polar": false, "nearest_neighbours_Å": {"Mn–Mn": 2.47, "Si–Si": 2.47, "Mn–Si": 2.5, "Ta–Si": 2.61}, "neighbours": {"Ta": "6 Si at 2.61 to 2.86 Å, 7 Ta at 2.81 to 3.25 Å and 2 Mn at 3.15 Å", "Mn": "2 Mn at 2.47 Å, 4 Si at 2.50 Å and 8 Ta at 3.15 Å", "Si1": "2 Si at 2.47 Å and 8 Ta at 2.61 Å", "Si2": "2 Mn at 2.50 Å and 8 Ta (2 at 2.65, 2 at 2.68 and 4 at 2.86 Å)"}, "lowest_mixture_of_other_formulas": [{"formula": "Ta5Si3", "space_group": "I4/mcm", "share_of_atoms": 0.571, "formation_energy_eV_per_atom": -0.669, "structure_is_from": "the Materials Project"}, {"formula": "TaMnSi", "space_group": "Pnma", "share_of_atoms": 0.375, "formation_energy_eV_per_atom": -0.581, "structure_is_by_analogy": true}, {"formula": "TaSi2", "space_group": "P6_422", "share_of_atoms": 0.054, "formation_energy_eV_per_atom": -0.46, "structure_is_from": "the Materials Project"}], "energy_above_that_mixture_meV_per_atom": 48}, "structure": {"cell": {"a": 9.889, "c": 4.934}, "sites": [["Ta", "16k", 0.0809, 0.2179, 0], ["Mn", "4b", 0, 0.5, 0.25], ["Si", "4a", 0, 0, 0.25], ["Si", "8h", 0.1556, 0.6556, 0]], "relaxed_in": "r²SCAN", "before_relaxation": {"source": "a guess, made by putting other elements into a known structure and scaling its cell", "space_group": "I4/mcm", "cell": {"a": 9.911, "c": 4.933}, "sites": [["Ta", "16k", 0.0805, 0.2207, 0], ["Mn", "4b", 0, 0.5, 0.25], ["Si", "4a", 0, 0, 0.25], ["Si", "8h", 0.154, 0.654, 0]]}}, "notes_on_the_results": {"notes": ["A non-collinear magnetic order, of which none was calculated, is likely to be lower.", "In its magnetic order, a distortion shifts atoms by up to 0.01 Å, which is averaged out in the structure that is given."]}, "run_times": {"relaxation_and_ground_state": ["The learned potential PET-OMat, first guess at the structure, which DFT may not use (16 atoms): 11 s on 4 vCPUs (AMD EPYC).", "r²SCAN single point, 5 runs (16 atoms): from 10 s (45 k-points, spin-polarised) to 28 s (160 k-points, spin-polarised, light settings) on 4 vCPUs (AMD EPYC), summing to 93 s.", "r²SCAN single point, 13 runs (spin-polarised): from 14 s (32 atoms, 80 k-points, light settings) to 50 s (64 atoms, 96 k-points) on 16 vCPUs (AMD EPYC), summing to 5.5 min.", "r²SCAN relaxation, 4 runs (spin-polarised): from 13 s (16 atoms, 160 k-points, 5 steps) to 1.8 min (64 atoms, 54 k-points, 6 steps) on 16 vCPUs (AMD EPYC), summing to 3.3 min.", "r²SCAN single point with band energies (64 atoms, 96 k-points, bands at 54 k-points, spin-polarised): 2.8 min on 16 vCPUs (AMD EPYC).", "r²SCAN single point with density of states (64 atoms, 3×3×3 k-mesh, 6×6×6 k-mesh for the density of states, spin-polarised): 74 s on 16 vCPUs (AMD EPYC).", "r²SCAN+SOC single point with density of states (64 atoms, 3×3×3 k-mesh, 6×6×6 k-mesh for the density of states): 6.1 min on 16 vCPUs (AMD EPYC).", "Together these used 5.2 vCPU-hours."]}}